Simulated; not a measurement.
{"formula": "LiVO2(TeO3)", "space_group": "P2_12_12_1", "property": "point defect", "of": {"defect": "O vacancy", "site": ["O", "4a", 0.1843, 0.6758, 0.0811]}, "method": {"name": "r²SCAN supercell at one k-point, searched from several starting structures in PBEsol, corrected for its size, and set against HSE06's band edges", "program": "VASP 6.6.1, with our DFT code for the band edges and the permittivity, and pydefect 0.10.1 for the correction", "known_error": "Seven anion vacancies' levels were 0.6 eV from measured ones on average; formation energies were 0.5 eV off for Schottky and Frenkel pairs, nearly all in halides, and a like calculation of neutral oxygen vacancies was 0.8 eV off."}, "notes": ["Only the nearest neighbours are listed, so longer bonds may be left out. In such a compound of V, HSE06's gap may be too wide as well as too narrow, and the levels' depths err with it. The edges' error also passes into the formation energies of charged states, and of those with a shallow or localised carrier.", "The remaining notes are on the crystal's structure and ground state.", "In a chromate or an alkali metal's vanadate, the gap in r²SCAN can be too wide, as four were by 15 to 23% in our tests."], "caution": "Some of these results are doubtful; see the notes after them.", "structure": {"cell": {"a": 5.132, "b": 8.331, "c": 9.577}, "sites": [["Li", "4a", 0.037, 0.1195, 0.0262], ["V", "4a", 0.0419, 0.4767, 0.1482], ["Te", "4a", 0.037, 0.1845, 0.6466], ["O", "4a", 0.1589, 0.508, 0.3094], ["O", "4a", 0.1647, 0.0238, 0.5312], ["O", "4a", 0.1843, 0.6758, 0.0811], ["O", "4a", 0.2156, 0.1006, 0.8077], ["O", "4a", 0.2124, 0.3244, 0.0897]], "relaxed_in": "r²SCAN", "starting_structure": "a calculated one from the Materials Project"}, "values": {"host_band_gap_eV": 4.02, "stable_charges": [2, 1, 0], "further_charges_may_be_stable": true, "transition_levels": [{"charges": "+2/+1", "above_valence_band_eV": 2.27, "below_conduction_band_eV": 1.75}, {"charges": "+1/0", "above_valence_band_eV": 3.48, "below_conduction_band_eV": 0.54}], "formation_energy_with_fermi_level_at_valence_band_top_eV": {"+2": -3.85, "+1": -1.57, "0": 1.91}, "formation_energy_with_fermi_level_in_mid_gap_eV": 0.17, "growth_for_these_energies": {"favours_the_defect": "most", "chemical_potentials_from_elements_at_0_K_eV": {"O": -1.6}, "in_equilibrium_with": ["elemental Te", "solid Li₃VO₄ from the Materials Project", "solid LiV₂O₅ from the Materials Project"]}, "opposite_growth": {"chemical_potentials_from_elements_at_0_K_eV": {"O": -1.1}, "in_equilibrium_with": ["O₂ gas at 1000 K and 1 bar"], "adds_to_formation_energy_eV": 0.5}, "unpaired_electrons": {"+2": 0, "+1": 1, "0": 0}, "capture_of_a_carrier": {"charge_before": 1, "captures": "hole", "zero_phonon_line_eV": 2.27, "relaxation_energy_eV": 0.8, "mean_phonon_energy_meV": 78, "huang_rhys_factor": 10.3, "classical_barrier_to_nonradiative_capture_eV": 0.67, "emission_peak_if_radiative_eV": 1.47, "emission_width_at_300_K_eV": 0.62}}, "ground_state": {"method": "r²SCAN", "program": "our DFT code", "energy_above_hull_meV_per_atom": 0, "magnetic_order": "none"}, "notes_on_the_results": {"notes": ["Charges from +2 to 0 were calculated, in a supercell of 64 atoms whose images lie 9.8 Å apart. There, at one mean-value k-point, away from Γ, VASP relaxed nine defect structures with PBEsol, and then, with r²SCAN, the best at each charge that the defect held. A relaxation stops, often at its first step in the second functional, once it is predicted to gain under 4 meV more in the first or 8 meV in the second, and that gain is counted. One that runs out of steps may have up to 50 meV left. The size correction (after Kumagai and Oba) uses a static permittivity of 11 to 21 by axis. Of three sites it is on the one that is lowest at a charge of +2, by 0.25 and 0.35 eV in PBEsol. Its other charges were started only there, and on another site its levels may differ. Of the five sites that O has, only three were calculated.", "Aligned by the mean electrostatic potential, HSE06's valence-band top lies 0.52 eV below r²SCAN's, and its conduction-band bottom 0.55 eV above r²SCAN's, whose gap is 2.95 eV with the supercell's settings. These values leave out spin–orbit coupling, which hardly changes the ground state's gap. Unless it is said below, a deep level stays put while those edges move, so its depth changes by that edge's shift.", "At a charge of +2, one O atom nearby moves 1.4 Å, to lie between two empty sites, and then has 1 V at 1.81 Å and 1 Te at 1.92 Å. At a charge of +1, with one unpaired electron and 84% of the atoms' spin on one V, one O atom nearby moves 1.3 Å, to lie between two empty sites, and then has 1 V at 1.81 Å and 1 Te at 1.91 Å. At a charge of 0, its nearest V (at first 1.92 Å away) moves by under 0.05 Å on average, and its nearest Te (at first 1.95 Å away) moves about 0.4 Å inwards.", "At a charge of +1 the defect can capture a hole from the valence-band top, which frees 2.27 eV. The atoms then move, by 2.5 amu^½ Å in mass-weighted distance, and give 0.80 eV to phonons, so the emission peaks at 1.47 eV. Of that relaxation, 0.24 eV is the correction for the cell's size, mostly for the ions' polarisation beyond it. The motion and its forces are only those within the cell. By the forces that set off that motion, the phonons' mean energy is 78 meV, and so the Huang–Rhys factor is 10. That makes the band 0.59 eV wide at half its height in the cold, and 0.62 eV at 300 K. The two states' parabolas cross 0.67 eV up, which is the classical barrier to capture without light. Any error in HSE06's gap passes into these energies. Stiff modes rule the phonons' mean energy, so the Huang–Rhys factor is a lower bound. The hole is taken from its band's edge, though by this method it first traps itself in this crystal, by 0.71 eV, which would lower the zero-phonon line by as much. In our tests in GaN, this method's emission peaks were 0.15 to 0.9 eV too low.", "No run was made at a negative charge, since the search stops where PBEsol shows no level of the defect's own for more electrons, so such a state isn't ruled out.", "O₂ is taken as no richer than at 1000 K and 1 bar, and all else is at 0 K. With the Fermi level less than 1.92 eV above the valence-band top its energy is below zero, so it would form until it had pushed the Fermi level back.", "The remaining notes are on the crystal's structure and ground state.", "Learned potentials relaxed some other structures of this formula and put them higher, and DFT didn't calculate them, so one may still be lower."]}, "run_times": {"this_property": ["Our DFT code, r²SCAN single point (32 atoms, 24 k-points): 14 s on 4 vCPUs (Intel Xeon).", "Our DFT code, HSE06 single point (32 atoms, 45 k-points): 3.2 min on 16 vCPUs (Intel Xeon).", "Our DFT code, r²SCAN single point with band energies (32 atoms, 54 k-points, bands at 4 k-points): 7 s on 16 vCPUs (AMD EPYC).", "Our DFT code, r²SCAN DFPT Γ-point phonons, permittivity and Born charges with their ground state (32 atoms, 24 k-points, further k-points of its own for the field's response): 2.3 min on 16 vCPUs (Intel Xeon).", "pydefect, finite-size charge corrections, 13 runs: 1 to 4 s each on 4 vCPUs (AMD EPYC), summing to 28 s.", "Its runs, timed or not, include those on the perfect crystal, and any on an element, but not those behind its hull of competing phases."]}}